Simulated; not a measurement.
{"formula": "ScAlCO", "space_group": "P6_3mc", "property": "doping limits", "method": {"name": "r²SCAN supercells of the charged native defects, at one k-point, corrected for their size, and set against HSE06's band edges", "program": "VASP 6.6.1, with our DFT code for the band edges and the permittivity, and pydefect 0.10.1 for the correction", "known_error": "Where two crystals' limits differed by 0.75 eV or more, the one with the lower value had reached the higher measured carrier density in 26 of 26 p-type pairs, mostly against three oxides, and 36 of 47 n-type ones, and in wide gaps the limits can be too hopeful by 0.7 eV or more."}, "notes": ["The limits are from vacancies of Sc, Al, C and O; interstitial Sc, Al, C and O; the antisites O on C, O on Sc, O on Al, C on Sc, C on Al, Sc on O, Sc on C, Al on O, C on O and Al on C. Net charges are in brackets, with any spin. With its electrons paired, each is taken at its usual charges, or, if it has none, at growing charges of both signs, up to one that is too great for it, and beyond 4 only as far as its ions' full charges lead. Unpaired electrons are tried where one of those states has a level for them. A listed state needn't be the defect's stable one anywhere in the gap, and at a high charge may include carriers that the host traps beside it. The supercell has 72 atoms, and its images lie 9.7 Å apart. There, at one mean-value k-point, away from Γ, VASP relaxed 152 defect structures with PBEsol, and then, with r²SCAN, each defect's best at each charge that it held. A relaxation stops, often at its first step in the second functional, once it is predicted to gain under 4 meV more in the first or 8 meV in the second, and that gain is counted. One that runs out of steps may have up to 50 meV left. The size correction (after Kumagai and Oba) uses a static permittivity of 13 to 22 by axis.", "A limit is the Fermi level at which the first of these native defects costs nothing, and says nothing of whether a dopant dissolves or is shallow.", "The remaining notes are on the crystal's structure and ground state.", "The gap in r²SCAN is typically 20 to 30% too narrow, by our tests."], "structure": {"cell": {"a": 3.245, "c": 10.177}, "sites": [["Sc", "2b", "1/3", "2/3", 0], ["Al", "2a", 0, 0, 0.2167], ["C", "2b", "1/3", "2/3", 0.6381], ["O", "2a", 0, 0, 0.3932]], "relaxed_in": "r²SCAN", "starting_structure": "a calculated one from the Materials Project"}, "values": {"host_band_gap_eV": 2.17, "p_type_limit_above_valence_band_eV": 0.3, "n_type_limit_below_conduction_band_eV": -0.58, "growth_for_these_limits": "the best for each doping"}, "ground_state": {"method": "r²SCAN", "program": "our DFT code", "energy_above_hull_meV_per_atom": 0, "magnetic_order": "none"}, "notes_on_the_results": {"notes": ["Aligned by the mean electrostatic potential, HSE06's valence-band top lies 0.36 eV below r²SCAN's, and its conduction-band bottom 0.29 eV above r²SCAN's, whose gap is 1.52 eV with the supercell's settings. The chemical potentials are bounded by the crystal's competing phases, calculated in our DFT code with r²SCAN at 0 K, and by O₂ at 1000 K and 1 bar, with free energies from CODATA and the NIST-JANAF tables. Any lower form of its own formula is ignored.", "p-type limit: 0.30 eV, counted from the valence-band top into the gap. With the Fermi level there, O on C (2+) costs nothing. By HSE06's edges that is too near the edge to tell whether p-type doping is hindered. This is in the growth that favours p-type doping most, with chemical potentials, counted from the elements at 0 K, of −1.51 eV for Sc, −0.64 eV for Al, 0.00 eV for C and −5.57 eV for O, in equilibrium with elemental C, solid ScAl₃C₃ from the Materials Project and solid Sc₂CO from our own calculations. The limit depends on how stable solid Sc₂CO really is, for which only a predicted structure was used.", "In that growth, with the Fermi level at the valence-band top, the formation energies, in the order in which the donors would pin it, are −0.60 eV for O on C (2+), −0.10 eV for the C vacancy (2+), −0.03 eV for the O vacancy (2+), 0.19 eV for the O vacancy (+, spin 1/2), 1.17 eV for interstitial Al (3+), 1.71 eV for Al on O (4+, spin 1/2), 1.83 eV for interstitial C (4+), 2.62 eV for Sc on C (5+), 2.76 eV for Al on O (5+), 1.69 eV for Al on O (3+), 1.69 eV for interstitial Sc (3+), 2.27 eV for Sc on O (4+, spin 1/2), 3.24 eV for Sc on O (5+), 2.41 eV for Sc on O (3+), 3.37 eV for Sc on C (4+, spin 1/2), 2.57 eV for interstitial C (3+, spin 1/2), 1.74 eV for interstitial C (2+), 1.34 eV for O on C (+, spin 1/2), 1.50 eV for the C vacancy (+, spin 1/2), 3.02 eV for interstitial Sc (2+, spin 1/2), 4.92 eV for Sc on C (3+, spin 1), 3.72 eV for Sc on O (2+, spin 1/2), 5.81 eV for Sc on C (2+, spin 1/2), 2.91 eV for interstitial C (+, spin 1/2), 4.59 eV for C on Al (+), 5.31 eV for Sc on O (+, spin 1), 5.40 eV for C on Sc (+), 7.54 eV for Sc on C (+), 9.44 eV for O on Al (+) and 9.72 eV for O on Sc (+). Where a defect costs more at a greater charge, by these energies it never takes that charge with the Fermi level in the gap. O on C (2+) has 3 Al at 2.01 Å and 3 Sc at 2.65 Å, where C had 3 Al at 2.04 Å and 3 Sc at 2.34 Å.", "n-type limit: −0.58 eV, counted from the conduction-band bottom into the gap, and so inside the band. Only with the Fermi level there would C on O (2−) cost nothing. This is in the growth that favours n-type doping most, with chemical potentials, counted from the elements at 0 K, of −1.51 eV for Sc, −0.14 eV for Al, −0.65 eV for C and −5.42 eV for O, in equilibrium with solid Al₂O₃ from the Materials Project, solid ScAl₃ from the Materials Project and solid Sc₃AlO₆ from Alexandria. The limit depends on how stable solid Sc₃AlO₆ really is, for which only a predicted structure was used.", "In that growth, with the Fermi level at the conduction-band bottom, the formation energies, in the order in which the acceptors would pin it, are 1.15 eV for C on O (2−), 2.02 eV for the Sc vacancy (3−), 4.72 eV for O on Sc (5−), 2.92 eV for the Al vacancy (3−), 2.52 eV for interstitial O (2−), 5.16 eV for interstitial C (4−), 6.06 eV for O on Sc (4−, spin 1/2), 6.40 eV for C on Sc (4−, spin 1/2), 3.32 eV for interstitial C (2−), 3.51 eV for the Sc vacancy (2−, spin 1/2), 5.41 eV for interstitial C (3−, spin 1/2), 3.64 eV for the Al vacancy (2−, spin 1/2), 5.82 eV for O on Sc (3−), 5.98 eV for C on Sc (3−, spin 1), 6.94 eV for O on Al (3−), 2.39 eV for C on O (−, spin 1/2), 7.97 eV for Al on O (3−), 6.13 eV for C on Sc (2−, spin 1/2), 6.83 eV for O on Sc (2−, spin 1/2), 7.42 eV for O on Al (2−, spin 1/2), 7.75 eV for Al on O (2−, spin 1/2), 3.90 eV for interstitial C (−, spin 1/2), 5.58 eV for Al on C (−), 7.22 eV for C on Sc (−), 7.80 eV for Al on O (−, spin 1), 8.19 eV for O on Sc (−, spin 1), 8.33 eV for O on Al (−), 8.60 eV for Sc on O (−) and 9.58 eV for Sc on C (−). Where a defect costs more at a greater charge, by these energies it never takes that charge with the Fermi level in the gap. C on O (2−) has 1 Al at 1.86 Å and 3 Sc at 2.07 Å, where O had 1 Al at 1.80 Å and 3 Sc at 2.17 Å.", "The C vacancy (4+), the C vacancy (3+), O on Sc (3+), O on Sc (2+), O on Al (3+), O on Al (2+), C on Sc (3+), C on Sc (2+), Sc on C (7+) and Sc on C (6+) are left out, since each doesn't hold that charge here, and takes electrons from the valence band or from distant atoms. Al on O (+), the C vacancy (4−), the C vacancy (2−), the C vacancy (3−), the C vacancy (−), O on Al (5−), O on Al (4−), C on Sc (5−), Sc on O (3−), Sc on O (2−), Sc on C (3−) and Sc on C (2−) are left out, since each doesn't hold that charge here, and gives electrons to the conduction band or to distant atoms. Whether a defect holds a charge was tested only in PBEsol or r²SCAN, so a state that is left out might be held with the Fermi level between r²SCAN's band edge and HSE06's. Both limits lie beyond r²SCAN's own band edges, so such a state could pin the Fermi level sooner. A hole or an electron in a wide orbital that is made of a band's own states is taken to move with that band's edge from r²SCAN to HSE06. The formation energies above include that change, which is 0.29 eV for O on C (+, spin 1/2), 0.72 eV for Sc on O (5+), 0.72 eV for Al on O (5+), 0.36 eV for the Sc vacancy (2−, spin 1/2), 0.36 eV for O on Sc (4−, spin 1/2), 0.29 eV for C on Sc (4−, spin 1/2), 1.17 eV for Sc on O (−) and 0.58 eV for Sc on C (−)."]}, "run_times": {"this_property": ["Our DFT code, r²SCAN single point (8 atoms, 147 k-points): 4 s on 4 vCPUs (Intel Xeon 6975P-C).", "Our DFT code, HSE06 single point with band energies (8 atoms, 147 k-points, bands at 2 k-points): 23 s on 16 vCPUs (AMD EPYC).", "Our DFT code, r²SCAN single point with band energies (8 atoms, 243 k-points, bands at 4 k-points): 5 s on 4 vCPUs (AMD EPYC).", "Our DFT code, r²SCAN DFPT Γ-point phonons, permittivity and Born charges with their ground state (8 atoms, 243 k-points, 576-point k-mesh for the density and further k-points of its own for the field's response): 21 s on 16 vCPUs (AMD EPYC).", "pydefect, finite-size charge corrections, 217 runs: 2 to 4 s each on 4 vCPUs, summing to 9.9 min.", "Its runs, timed or not, include those on the perfect crystal, and any on an element, but not those behind its hull of competing phases."]}}